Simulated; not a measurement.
{"formula": "BaAg5Al2", "space_group": "Immm", "property": "orbital make-up of the electronic states", "method": {"name": "r²SCAN, with Löwdin's projections of the states", "program": "our DFT code", "known_error": "In our tests on 61 crystals, our DFT code and VASP agreed within 0.05 eV on a centre and 1 point on a share nine times in ten, but another choice of orbitals often changes a share by 10 to 60% of itself, and typically moves a centre by 0.1 eV, or by 0.3 for an early metal's d and 0.7 for a metal's p."}, "notes": ["Our DFT code projects the states on free atoms' orbitals, made orthogonal by Löwdin's method, and our own script averages over energy, so counts and shares are approximate.", "A shell's centre is the mean energy of the middle 80% of its filled states, over all its element's atoms, and its marks are the means around their 10% and 90% points. Its count includes its share of the bonds, so a formally empty shell has one too.", "Energies are from the Fermi level, and states are counted down to −12 eV, or −17 for Ba 5p and Al 3p. A shell may have gaps between its marks, so its centre is a mean and needn't be a level. Weight in a distant band can pull a mark far out, and the centre too.", "Densities of states are of both spins, and are converged to about 5%, except beside narrow peaks and in dips. Those at the Fermi level are averaged over about 0.1 eV, so beside a steep edge they take in its tail.", "The rest of the states lies in shells that aren't named, such as most elements' outer s, or in no orbital, as between the atoms. Most metals' empty p shells aren't projected on, so their neighbours' counts and shares take in part of that weight.", "The empty d shell of Ba is projected on for the shares, and not for the counts.", "The d shell of Ba is wide enough to take in part of the neighbours' states, so its weight at the Fermi level can be too high.", "These states are calculated without spin–orbit coupling, which would split Ba 5p."], "values": {"filled_shells": {"Ba 5p": {"electrons_per_atom": 6.0, "centre_eV": -13.6, "lower_mark_eV": -13.7, "upper_mark_eV": -13.2}, "Ag 4d": {"electrons_per_atom": 9.8, "centre_eV": -5.01, "lower_mark_eV": -6.0, "upper_mark_eV": -4.1}, "Al 3p": {"electrons_per_atom": 2.7, "centre_eV": -2.46, "lower_mark_eV": -6.0, "upper_mark_eV": -0.3}}, "states_at_the_fermi_level_per_eV_per_atom": 0.41, "mean_states_per_eV_per_atom_in_ranges_from_the_fermi_level": {"−1.5 to 0 eV": 0.42, "−0.3 to 0 eV": 0.46, "0 to 0.3 eV": 0.4, "0 to 1.5 eV": 0.39}, "shares_at_the_fermi_level_percent": {"Al 3p": 43, "Ba 5d": 22, "Ag 4d": 8, "the rest": 27}, "states_at_the_fermi_level_per_eV_per_atom_of_its_element": {"Ba 5d": 0.71, "Ag 4d": 0.055, "Al 3p": 0.72}}, "structure": {"cell": {"a": 4.312, "b": 7.48, "c": 10.742}, "sites": [["Ba", "2a", 0, 0, 0], ["Ag", "2d", 0.5, 0, 0.5], ["Ag", "8l", 0, 0.1862, 0.3495], ["Al", "4j", 0.5, 0, 0.258]], "relaxed_in": "r²SCAN", "starting_structure": "a calculated one from the Alexandria database"}, "ground_state": {"method": "r²SCAN", "program": "our DFT code", "energy_above_hull_meV_per_atom": 111, "magnetic_order": "none"}, "notes_on_the_results": {"notes": ["Within 1.5 eV of the Fermi level the density of states, per eV and atom and averaged over about 0.1 eV, is highest (0.56) at −0.30 eV. It stays above half of that from −1.48 to +1.48 eV. Within 1.5 eV of the Fermi level it is lowest (0.27) at the lower end of that range."]}, "run_times": {"this_property": ["Our DFT code, r²SCAN single point with density of states, 2 runs (8 atoms, 10×10×10 k-mesh, 18×18×18 k-mesh for the density of states): 40 to 47 s each on 16 vCPUs (AMD EPYC).", "Of these, the runs added for the analysis of the shells (methods run: r²SCAN) used 11 vCPU-minutes.", "Of these, the runs added for the analysis of the Fermi level (methods run: r²SCAN) used 13 vCPU-minutes.", "A calculation may also rest on runs that weren't added for it."]}}